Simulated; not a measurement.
{"title": "the first reaction of H• near the Si–Si back bond of (*Si)₂(*SiH)SiH, on Si(100)-(2×1), with one H on each dimer atom (strained by -2%)", "sort": "an etchant's first reaction at a bond", "process": "chemical etching, by neutral molecules or atoms in a vacuum, with no ions, light or solvent", "equation": "the surface + H(g) → H (on its neighbour Si41), with the surface's Si37–Si41 parted", "notation": "A star marks an atom that is bound to the rest of the solid, a dot a dangling bond, and (g) one molecule or atom in the gas.", "surface": "Si(100)-(2×1), with one H on each dimer atom. The slab was compressed by 2% along both directions of its plane, and its held atoms kept their heights.", "molecules": ["H, hydrogen atom"], "method": {"slab": "The slab was cut from the bulk crystal, with 7 atomic layers and an H-capped back. The lowest 2 layers and their H are held. For this record DFT relaxed all but the 32 held atoms of the slab's 80 (Si₅₆H₂₄), in a periodic cell of 10.65 by 10.65 Å at 90° (1.14 nm²) that is 25 Å high. The cell's sides and the held atoms' places were set beforehand, with our DFT code, another plane-wave PAW code.", "dft": "Plane-wave PAW DFT in VASP 6.6.1, with a cutoff of 500 eV, a 2×2 mesh of k-points shifted from Γ by 0.5 and 0.5 of a step, Gaussian smearing of 0.01 eV and a dipole correction. Each gas is one molecule in a box, at the same cutoff. The PAW datasets are VASP's H_GW and Si, whose projectors are applied in real space on slabs. Structures were converged on r²SCAN+rVV10's own forces, to 0.03 eV/Å unless a doubt says otherwise, by our optimiser, in which a learned potential only chooses the next point. Each energy is then a single point from a fresh start, with its total moment held at a whole number. Where a closed shell on a slab had orbitals that polarise easily, or a narrow gap, a start with opposed moments was tried too, and a triplet if that won, if the gap was narrow or, in r²SCAN+rVV10, if one atom had filled and empty levels close together. A molecule with a small gap was tried at other total moments. Other methods began from r²SCAN+rVV10's moments, and on a slab kept an open shell's total. The lowest state is given, and that search can miss a lower one. The values in HSE06-D3(BJ), rev-vdW-DF2 and RPBE are such single points on r²SCAN+rVV10's structures, and not those methods' own minima or saddles. RPBE has no dispersion term, so can put a state that dispersion binds, as it does a large adsorbed molecule, far too high. Short launches in RPBE start each run, seed its spins, and print the charges of r²SCAN+rVV10's orbitals, which they then hold still. Their energies and forces, of which VASP can warn, aren't used. HSE06's exact exchange is on VASP's coarser grid (PRECFOCK = Fast), which by an estimate puts about 1% of such cases off by 0.02 to 0.05 eV, or over 10% of a small value.", "search": "Paths were searched with the potential PET-MAD (PET-MAD-S 1.6, learned from r²SCAN without spin), with D3(BJ) added. From 3 choices of reacting atoms it relaxed 80 poses with the bonds half made, tried to climb from 4 of them to saddles, and drove the bonds from 10 other starts, and found 5 paths, repeats included. The choices were of these sorts: at the reacting atom; at its neighbour. One of the lowest paths was then tried in DFT. A lower path, or another reaction altogether, may exist. Any barrier between the gas and the path's start wasn't searched for in DFT. Beside those counts, a second search from 23 new starts, with another learned potential, offered DFT no further path. Paths that begin after some other reaction were refused.", "clusters": "A value “on a cluster” is the slab's in HSE06-D3(BJ), plus the named method's less HSE06-D3(BJ)'s on H19Si10, which is cut from each structure around the reacting atoms, with H on its 14 cut bonds. A gas is its own cluster. Those runs are PySCF's, all-electron and scalar-relativistic (X2C), with density fitting and no counterpoise correction. The functionals are in x2c-TZVPPall with added diffuse functions, and the VV10 and rVV10 terms are evaluated on densities that were converged without them. Whatever the cluster leaves out, such as most of a molecule's binding by dispersion, stays the hybrid's. As a test of the cut, the change from r²SCAN+rVV10 to HSE06-D3(BJ) in the reaction energy differs by 0.02 eV between cluster and slab, or 2% of that value. In six steps of deposition, ωB97M-V's values on a cluster lay a mean 0.07 eV (6%) from its values on the whole slab in our DFT code, mostly binding more, and 0.19 eV (25%) for one adsorption.", "zero_point_terms": "They are harmonic, from the vibrations of 8 atoms at and around the reacting bonds, with all the others held. DFT's are from central differences of 0.03 Å, which soften the turning of an X–H, so that a free H₂'s or HF's reads up to about 200i cm⁻¹. "}, "known_errors": ["For five abstractions of H from silanes and germane by H or Br atoms in the gas, whose measured activation energies are 0.03 to 0.22 eV, r²SCAN+rVV10 and HSE06-D3(BJ) gave no barrier, and CCSD(T) on r²SCAN+rVV10's paths was 67% too low, so all missed our mark. The highest step of one atom's removal didn't predict the measured activation energies of eight whole etches of Si and SiO₂, and missed our mark. Three of those, all by halogens or their atoms, had a stage for which no path to a stable product was found, and the other five were off by 0.8 eV on average (about 80%). These checks, and any counts of repeated searches, are from calculations in our DFT code, another code. The quickest 26 of 28 steps that were searched afresh in both codes had the same sort of outcome, though in one a search found only a part of the path. Their r²SCAN+rVV10 barriers and other energies differed by a mean 0.018 eV (under 2%), and by at most 0.05 eV but for two reaction energies (0.13 and 0.28 eV), whose searches probably found different products. The other 2 weren't compared.", "In a random 44 steps with a whole barrier, a harder search from another seed moved that by a mean 0.04 eV (3%), and lowered no highest saddle by over 0.05 eV, but in two it found only a barrier 0.3 or 0.5 eV (5 or 48%) higher. Of eight with a partial or stray path, it lowered one by 1.05 eV (75% of those barriers' mean). Of 11 with no barrier, it gave a saddle in one. ", "Energies are electronic ones, extrapolated to no smearing, with no zero-point, thermal or entropy terms and no spin–orbit coupling. They hold for this slab and coverage, and the slab's size wasn't varied for this case.", "Only this bond was searched, so the etchant may react more easily at another. "], "doubts": ["Semilocal DFT spreads an unpaired electron too widely, which usually lowers a radical's barriers, and can remove them.", "This is the flat monohydride, whereas a wafer that was last cleaned in HF is rougher and richer in H.", "Some of these results are doubtful; see the notes after them."], "reacting_bonds": {"mechanism_searched": "A search for the cleavage of just this bond found no path from the whole etchant and surface. So this one asked only for the radical's binding to either of its atoms, and the equation tells what followed. A further try then did find a path for that cleavage, which has a record of its own.", "how_the_search_began": "at its neighbour", "bonds_to_form": ["Si41–H81"]}, "outcome": "No barrier was found along this path. DFT followed it downhill to the reacted state. It starts 0.08 eV below the reactants apart, with the gas's nearest atom 2.5 Å from one of the surface's.", "values": [{"quantity": "barrier from the path's start to its end", "definition": "No saddle was found, in r²SCAN+rVV10. The other methods didn't test that.", "eV": {"r²SCAN+rVV10": 0.0}}, {"quantity": "reaction energy", "definition": "The energy of the path's end less that of the reactants apart. It's negative where the step releases energy. The product is the minimum in which this path ends, and may not be the lowest.", "eV": {"r²SCAN+rVV10": -1.0, "HSE06-D3(BJ)": -0.93, "rev-vdW-DF2": -1.11, "RPBE": -0.87, "ωB97M-V on a cluster": -0.94}, "agreement": "The slab's 3 methods with dispersion agree on the sign, and span 0.18 eV, or 18% of r²SCAN+rVV10's value. RPBE, without dispersion, has the same sign as r²SCAN+rVV10.", "zero_point_term_to_add_eV": {"r²SCAN+rVV10": 0.18}}], "states": {"about": "All of these are r²SCAN+rVV10's, unless a key names another method. An atom's number is its place in the cell, and a bonded neighbour is any atom within about 1.3 times the sum of the covalent radii, which at a saddle can be a mere contact. Energies count from the surface before the step, with any arriving gas far away. Stiff vibrations are the harmonic ones above 1300 cm⁻¹, of the atoms around the reacting bonds alone. An atom's moment is that within its Voronoi cell. A slab's gap and edges are those of the whole thin slab at its k-points, surface states and underside included, so they aren't the material's own. Those points omit Γ, so they can overstate even the slab's gap, and serve only to compare states. The dipole is the whole cell's, and is positive where its positive end is on top. Bader's charges are left out where their basins were doubtful, and on a slab with covalent bonds between like atoms, where their signs can mislead. Hirshfeld's are on another scale, and are usually several times smaller. ", "in_order": [{"state": "the surface before the step", "is": "a minimum", "stiff_vibrations_per_cm": [2158, 2162], "bonded_neighbours_Å": {"Si41": "Si37 2.33, Si50 2.33, Si49 2.33, Si34 2.35"}, "hirshfeld_charges_e": {"Si41": -0.01}, "gap_eV": {"r²SCAN+rVV10": 1.65, "HSE06-D3(BJ)": 2.11}, "band_edges_from_the_vacuum_eV": {"r²SCAN+rVV10": {"highest_filled": -5.05, "lowest_empty": -3.39}, "HSE06-D3(BJ)": {"highest_filled": -5.29, "lowest_empty": -3.18}}, "dipole_e_Å": 0.04}, {"state": "the arriving gas", "is": "an atom of H", "bonded_neighbours_Å": {"H81": "none"}, "hirshfeld_charges_e": {"H81": 0.0}, "moments_muB": {"molecule": 1.0, "H81": 1.0}}, {"state": "the path's start", "is": "no minimum, but the point from which DFT's free relaxation began, as the potential's search placed it", "energy_eV": -0.08, "lengths_Å": {"Si41–H81": 3.85}}, {"state": "the path's end", "is": "a minimum", "energy_eV": -1.0, "lengths_Å": {"Si41–H81": 1.52}, "stiff_vibrations_per_cm": [2013, 2142, 2144], "bonded_neighbours_Å": {"Si41": "H81 1.52, Si49 2.35, Si50 2.35, Si34 2.39", "H81": "Si41 1.52"}, "hirshfeld_charges_e": {"Si41": 0.04, "H81": -0.08}, "moments_muB": {"cell": 1.0, "Si37": 0.51}, "gap_eV": {"r²SCAN+rVV10": 0.71, "HSE06-D3(BJ)": 1.02}, "dipole_e_Å": -0.02, "other_bonds_since_the_reactants": "Si37–Si41 parted"}]}, "structures": {"about": "Positions in Å of the reacting groups and the atoms that hold them, with the vacuum along +z. The minima and saddles are r²SCAN+rVV10's. The slab is periodic in its plane, so two bonded atoms may be printed a cell apart.", "the path's start": "Si34 2.66 7.99 12.54; Si37 5.33 5.33 12.30; Si41 4.06 6.59 13.81; Si49 3.15 4.84 15.05; Si50 5.82 7.51 15.05; H81 3.11 7.43 17.44", "the path's end": "Si34 2.69 7.96 12.54; Si37 5.33 5.33 12.29; Si41 3.72 6.93 14.44; Si49 3.12 4.77 15.13; Si50 5.88 7.53 15.13; H81 2.95 7.71 15.48"}, "notes_on_the_results": {"doubts": ["By the path's end, Si37–Si41 parted too. The search didn't ask for that, and the energies include it."]}, "run_times": ["search for the step's paths with the learned potential PET-MAD and D3(BJ), 2 runs (81 atoms): 372 to 2,848 s each on 16 vCPUs (AMD EPYC).", "starts for a second search with the learned potential PET-MAD and D3(BJ), 2 runs (81 atoms): 74 to 105 s each on 8 vCPUs (AMD EPYC).", "searches for saddles and their ends with a learned potential, and not DFT, 2 runs (81 atoms): 30 to 138 s each on one shared H100.", "search for the lowest product with the learned potential PET-MAD and D3(BJ) (81 atoms): 122 s on 16 vCPUs (AMD EPYC).", "single points of a molecule or a capped cluster in HSE06-D3(BJ), ωB97M-V, r²SCAN+rVV10, in a triple-zeta basis, in PySCF, 2 runs (28 to 29 atoms): 279 to 718 s each on 16 vCPUs (AMD EPYC).", "single points of a molecule or a capped cluster in HSE06-D3(BJ), ωB97M-V, r²SCAN+rVV10, in a triple-zeta basis, in PySCF, 3 runs (1 to 26 atoms): 7 to 618 s each on 8 vCPUs (AMD EPYC, Intel Xeon).", "search for open lines to the bond with the learned potential PET-MAD and D3(BJ) (81 atoms): 279 s on 16 vCPUs (AMD EPYC).", "first guesses at the step's saddles with the learned potential PET-MAD and D3(BJ) (81 atoms): 93 s on 16 vCPUs (AMD EPYC).", "relaxations with a learned potential, and not DFT (81 atoms): 16 s on one shared H100.", "checks of the proposed structures with the learned potential PET-MAD and D3(BJ) (81 atoms): 23 s on 8 vCPUs (AMD EPYC).", "search for an intact product with the learned potential PET-MAD and D3(BJ) (81 atoms): 276 s on 16 vCPUs (AMD EPYC)."]}